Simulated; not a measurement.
{"formula": "MoMnAl2", "space_group": "P4mm", "property": "magnetic moments under pressure", "method": {"name": "r²SCAN, from cells of slightly less and more volume with the shape and atoms relaxed, at 0 K", "program": "dft", "known_error": "In our tests of r²SCAN on three strongly magnetic metals, the net moment's fall with pressure was within 12% of the measured one in two of them, but three times too small in YFe₂, and in 29 crystals whose d ln m/d ln V was 1 or more, another meta-GGA found no magnetic order in half, and typically differed by a factor of two in the rest."}, "caution": "The crystal's structure or ground state is in some doubt; see the notes after the results.", "structure": {"cell": {"a": 3.017, "c": 5.973}, "sites": [["Mo", "1a", 0, 0, 0], ["Mn", "1b", 0.5, 0.5, 0.2371], ["Al", "1a", 0, 0, 0.4595], ["Al", "1b", 0.5, 0.5, 0.7349]], "relaxed_in": "r²SCAN", "starting_structure": "a calculated one from the Alexandria database"}, "values": {"log_moment_slope_with_log_volume": null, "hydrostatic_bulk_modulus_GPa": 161}, "ground_state": {"method": "r²SCAN", "program": "dft", "energy_above_hull_meV_per_atom": 182, "magnetic_order": "antiferromagnetic", "kind_of_order_is_decided_in_this_method": false}, "notes_on_the_results": {"notes": ["With 2% less and more volume (steps of 0.02 in ln V), and the shape and atoms relaxed, in the same magnetic order, the pressure changes by +3.44 and −3.00 GPa, which is a bulk modulus of 161 GPa. Each 1% of volume changes a by 0.32% and c by 0.37%.", "The moments are lost when squeezed, so no slope is given. From the squeezed cell to the stretched one, the integral of the spin density's size is 0.000, 0.132 and 0.211 μB per atom.", "The remaining notes are on the crystal's structure and ground state.", "The magnetic order is undecided, since the lowest states are too close to rank with confidence. DFT often gives a metal weak moments that the real one lacks, so this one's may not be real."]}, "run_times": {"this_property": ["r²SCAN relaxation in a fixed cell, 9 runs (8 atoms, 768 k-points, spin-polarised): from 12 s (1 step) to 51 s (4 steps) on 16 vCPUs, summing to 5.2 min."]}}